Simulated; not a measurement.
{"formula": "KMo3O9", "space_group": "C2/m", "property": "the band gap in LAK, TASK, mTASK or HLE17, semilocal stand-ins for a hybrid", "method": {"name": "a meta-GGA made for gaps, starting from the crystal as relaxed in r²SCAN+U (U = 2.7 eV on Mo)", "program": "VASP 6.6.1", "settings": {"functional": "HLE17"}, "in_general": "Each meta-GGA is self-consistent on the ground state's structure and magnetic order, without spin–orbit coupling. Against measured gaps, our mean signed errors for s–p semiconductors and for insulators over 4.5 eV were: TASK +0.1 and −0.5 eV, mTASK +0.4 and +0.5, LAK −0.2 and −2.4, HLE17 −0.3 and −1.7, and r²SCAN −0.6 and −2.5. All were low for oxides with empty d shells, and TASK averaged −0.7 in oxides and fluorides. VASP gives the levels, and our own scripts find the band edges. Any check in GPAW calls Libxc through a wrapper of our own for LAK and HLE17, and makes some of its PAW files afresh."}, "structure": {"cell": {"a": 14.634, "b": 7.666, "c": 6.409, "beta": 92.4}, "sites": [["K", "4i", 0.1909, 0, 0.8391], ["Mo", "4i", 0.3768, 0, 0.3616], ["Mo", "8j", 0.0604, 0.2399, 0.2665], ["O", "4g", 0, 0.2442, 0], ["O", "4i", 0.0374, 0, 0.2942], ["O", "4i", 0.2763, 0, 0.4856], ["O", "4i", 0.3481, 0, 0.102], ["O", "4i", 0.4609, 0, 0.6943], ["O", "8j", 0.0826, 0.2634, 0.5861], ["O", "8j", 0.1702, 0.2348, 0.1993]], "relaxed_in": "r²SCAN+U (U = 2.7 eV on Mo)", "starting_structure": "a measured one from the Crystallography Open Database"}, "values": {"band_gap_in_HLE17_in_eV": null, "excess_of_the_least_direct_gap_over_the_band_gap_in_HLE17_in_eV": null}, "notes_on_the_results": {"notes": ["Band gap in HLE17, by VASP, on the structure and in the magnetic order that r²SCAN+U gave: not settled, since the run in r²SCAN from which it starts did not keep the ground state's moments."]}, "run_times": {"this_calculation": ["VASP, r²SCAN starting ground state, with its SCF unconverged, 2 runs (26 atoms, 48 k-points, spin-polarised): 8.7 to 10 min each on 16 vCPUs (AMD EPYC)."]}}